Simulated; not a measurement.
{"formula": "PaTcSiH2", "space_group": "Cmcm", "property": "plasma frequency and Fermi velocity", "method": {"name": "r²SCAN", "program": "The DFT code and BoltzTraP2 26.3.1", "known_error": "In our tests on 28 metals, its plasma frequencies missed the measured ones by 13% in the median and were mostly too high, most of all in the magnets Fe and FeSn, at 1.7 and 2.6 times the measured."}, "notes": ["BoltzTraP2 interpolated the bands from 2019 irreducible k-points. The sums over the Fermi surface are at 300 K, without spin–orbit coupling. The plasma frequency is Drude's, unscreened. All electrons are taken to have one mean free path λ, which isn't calculated. Correlations that make electrons heavier are left out.", "In reality an actinide's 5f bands are much changed by spin–orbit coupling and by correlation, which are left out, so these figures are only a rough guide wherever those bands reach the Fermi level.", "The remaining notes are on the crystal's structure and ground state.", "Few compounds of Pa have been made, so a missing competing phase is likelier than usual.", "DFT can miss strong correlation in the 5f bands of protactinium, so the real states at the Fermi level may be quite different."], "values": {"plasma_frequency_eV": 2.23, "rms_fermi_velocity_1e5_m_per_s": 2.0, "resistivity_times_mean_free_path_1e-16_ohm_m2": 22.4, "lowest_plasma_frequency_eV": 1.84, "highest_plasma_frequency_eV": 2.47, "resistivity_times_mean_free_path_along_best_axis_1e-16_ohm_m2": 18.3, "resistivity_times_mean_free_path_along_worst_axis_1e-16_ohm_m2": 34.1}, "structure": {"cell": {"a": 4.023, "b": 10.129, "c": 5.809}, "sites": [["Pa", "4c", 0, 0.293, 0.25], ["Tc", "4a", 0, 0, 0], ["Si", "4c", 0, 0.5799, 0.25], ["H", "8f", 0, 0.1696, 0.5724]], "relaxed_in": "r²SCAN", "starting_structure": "a calculated one from the Alexandria database"}, "ground_state": {"method": "r²SCAN", "program": "dft", "energy_above_hull_meV_per_atom": 26, "magnetic_order": "none"}, "notes_on_the_results": {"notes": ["The plasma frequency is 2.47 eV along a, 2.33 along c and 1.84 along b, with a root mean square of 2.23. On their own k-mesh, these sums have 0.56 states per eV and atom at the Fermi level.", "The resistivity times λ is 18.3 × 10⁻¹⁶ Ω m² along a, 20.2 along c and 34.1 along b, with a harmonic mean of 22.4."]}, "run_times": {"this_property": ["r²SCAN single point with band energies (10 atoms, 384 k-points, bands at 120 k-points): 24 s on 4 vCPUs (Intel Xeon).", "r²SCAN single point with band energies, 6 runs (10 atoms, 384 k-points): from 6 s (bands at 308 k-points) to 31 s (bands at 2,019 k-points) on 16 vCPUs (Intel Xeon), summing to 89 s.", "BoltzTraP2, band interpolation and Boltzmann transport, 4 runs (10 atoms, 7 bands): from 5 s (120 irreducible k-points) to 26 s (2,019 irreducible k-points) on 4 vCPUs (AMD EPYC), summing to 42 s.", "Together these used 28 vCPU-minutes."]}}